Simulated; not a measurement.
{"material": "amorphous SiO₂/largely crystalline HfO₂ with an oxide layer of 75% La and 25% Rb", "family": "dipole layers between amorphous silica and largely crystalline hafnia", "design": {"dopant": "Rb", "codopant": "La", "share": 75}, "added_cations_1e14_per_cm2": {"La": 5.44, "Rb": 1.81}, "method": "Learned potentials made this structure. NEP89 quenched the two films, and PET-MAD relaxed them, and then, with every mass set to 25 u, melted the middle of the stack at 5000 K, held it at 3200 K for 4.5 ps, cooled it to 1400 K in 9 ps and then to 100 K, and relaxed it. r²SCAN at 500 eV (PAW, Γ point, dipole correction) then relaxed it for up to 12 steps, towards 0.12 eV/Å. Atoms tagged 0 stayed where the potentials put them, and those tagged 2 moved as one body. The undoped stacks' and crystalline oxides' values were calculated beforehand in the DFT code, with the same PAW files. A threshold shift is the vacuum step of a blank, which is the same stack with a layer of HfO₂, less this stack's.", "check_against_measurements": "This method missed its check: for six elements, differences between mean shifts were 0.32 V off, where 0.25 was allowed and predicting no change gives 0.44. That supports a large change's direction, and not its size. The other quantities are unchecked. No measured shift was compared for Rb.", "limits": "There is no silicon channel, gate metal or fixed charge, and the layer was put at the interface by hand. The potentials have no explicit long-range electrostatics. PET-MAD's energies favour large dipoles more than r²SCAN's do, so it probably exaggerates differences between layers. The slab's free faces can set its gap. The melt's height is fixed by an assumed volume for each oxide, which the added thickness mostly repeats.", "note": "This is one small glass. Its step scatters from glass to glass by 0.6 to 1.2 V, depending on the layer, so only the mean of many is a prediction. A state's shares are as the DFT code divides it among the atoms, and another division would give other shares.", "zero_of_the_shifts": "The blank only adds HfO₂ to HfO₂, which should shift nothing, yet its vacuum step lies 0.26 ± 0.05 V from that of the stack with no layer, for an unknown cause. So the zero of these shifts is unsure by about that much, and those from the blank were mostly more negative than the measured ones.", "threshold_shift_of_all_cells_V": {"mean": -1.153, "standard_error": 0.085, "cells": 126, "mean_from_the_stack_with_no_layer": -0.885}, "r2SCAN": {"vacuum_step_hafnia_less_silica_eV": 0.148, "slab_gap_eV": 3.604, "highest_filled_state_shares": {"Si": 0.0, "O": 0.94, "Hf": 0.03, "La": 0.03, "Rb": 0.0}, "lowest_empty_state_shares": {"Si": 0.11, "O": 0.35, "Hf": 0.0, "La": 0.53, "Rb": 0.01}, "threshold_shift_V": -1.621, "largest_force_left_eV_per_angstrom": 0.105, "dopants": {"La": {"effective_coordination_number": 5.02, "oxygen_bond_angstrom": 2.391, "share_of_its_oxygens_on_Si": 0.37, "share_of_its_oxygens_on_Hf": 0.77}, "Rb": {"effective_coordination_number": 5.27, "oxygen_bond_angstrom": 2.918, "share_of_its_oxygens_on_Si": 0.69, "share_of_its_oxygens_on_Hf": 0.46}}, "Si_O_Si_bridges": 42, "oxygens_on_one_Si": 12, "O_O_bonds": 0}, "structure_from_the_learned_potentials": {"cell_angstrom": [10.5, 10.5, 30.0], "elements": "Si Si O O O O O Si O O Si O O O Si O O O Si O O Si Si O O O O Si O O O O Si O Si O Si O Si O O O O O Si O Si Si Si O O Si Si O O O O O O Si O O O O O Si O Si Si O Si O O O O Hf O Hf Hf Hf O O O O O O Hf Hf Hf O O O Hf Hf Hf O O O O O Hf O O O O Hf Hf O O Hf O Hf O O O Hf Hf O O O Hf Hf O O Hf O Hf Hf O Hf O Hf O O O O O O O O O O O O La La O O La O O La Rb O Rb O O La O O La O", "tags": "000111010100000011001001000110110001111011011111100000000101101100010110222122122112112112122112112122221111222212121212121111222122111111112222111111111111111111", "positions_angstrom": [[7.484, 8.54, 6.437], [7.099, 0.85, 6.426], [1.597, 6.34, 6.095], [5.717, 1.015, 12.274], [4.584, 6.207, 11.396], [6.714, 9.025, 11.865], [4.735, 9.194, 9.104], [0.424, 9.389, 10.588], [6.748, 2.186, 5.559], [8.314, 0.57, 11.896], [2.865, 2.581, 6.562], [6.34, 3.605, 7.67], [8.898, 7.745, 6.484], [1.711, 3.65, 6.126], [1.023, 4.974, 6.737], [5.766, 0.5, 7.326], [2.485, 5.278, 12.633], [7.094, 6.025, 12.256], [5.43, 6.338, 6.201], [4.28, 2.982, 5.922], [5.519, 3.739, 12.113], [6.027, 9.98, 8.576], [9.657, 0.68, 8.256], [7.38, 3.861, 18.548], [5.428, 6.012, 7.816], [2.886, 7.628, 8.052], [1.308, 4.886, 8.339], [3.056, 5.59, 11.182], [1.816, 6.368, 10.408], [9.919, 5.189, 6.545], [6.692, 0.204, 9.858], [3.338, 1.711, 15.663], [6.574, 5.019, 8.453], [10.076, 2.051, 9.05], [5.82, 3.424, 6.129], [1.6, 2.768, 10.387], [4.735, 2.311, 12.052], [3.662, 4.376, 14.94], [2.933, 2.939, 14.624], [6.456, 7.503, 5.771], [4.098, 2.02, 10.577], [10.178, 4.678, 10.192], [7.07, 8.876, 7.985], [3.876, 6.958, 16.104], [5.9, 5.222, 11.55], [6.531, 4.975, 10.032], [7.974, 4.75, 17.248], [9.782, 1.06, 12.414], [6.843, 0.085, 11.513], [3.097, 2.569, 8.162], [2.08, 8.963, 5.966], [1.762, 10.338, 6.796], [2.645, 7.499, 6.447], [8.332, 1.097, 7.446], [2.472, 10.2, 8.24], [7.482, 9.965, 5.626], [10.321, 6.966, 8.495], [2.019, 8.989, 10.222], [4.007, 6.961, 5.758], [0.647, 5.826, 9.459], [3.61, 2.253, 13.223], [2.395, 1.121, 6.041], [9.854, 9.976, 9.376], [3.484, 4.444, 10.086], [0.201, 0.15, 7.126], [9.241, 6.435, 7.374], [7.943, 5.784, 8.066], [0.021, 3.016, 10.277], [3.154, 8.936, 8.974], [10.078, 8.102, 11.114], [3.052, 2.935, 9.733], [5.884, 4.93, 5.473], [5.648, 4.183, 22.51], [5.651, 7.684, 22.504], [8.176, 0.69, 22.705], [1.03, 7.722, 20.336], [8.173, 7.688, 22.701], [4.392, 0.683, 24.088], [5.098, 10.018, 20.207], [9.642, 4.186, 24.1], [2.922, 7.68, 22.695], [3.159, 3.074, 18.084], [5.522, 1.925, 17.505], [0.401, 0.696, 22.506], [3.187, 8.096, 13.624], [4.709, 4.427, 19.838], [4.393, 4.181, 24.093], [8.328, 0.483, 20.479], [3.56, 8.08, 17.774], [5.682, 2.435, 24.467], [9.89, 1.199, 13.979], [0.398, 4.183, 22.517], [9.642, 7.686, 24.088], [2.798, 6.37, 14.399], [2.452, 4.206, 19.58], [3.242, 2.429, 24.522], [9.492, 9.375, 20.087], [1.877, 2.516, 20.842], [0.434, 9.438, 24.451], [7.287, 2.457, 20.906], [1.81, 9.434, 22.983], [0.4, 7.682, 22.506], [2.926, 0.686, 22.697], [3.243, 9.431, 24.509], [0.55, 4.236, 18.99], [1.056, 0.868, 20.15], [5.846, 2.644, 19.396], [4.801, 9.828, 18.246], [8.492, 5.941, 24.521], [9.645, 0.687, 24.091], [5.653, 0.693, 22.508], [1.806, 2.433, 22.996], [6.785, 0.68, 19.266], [5.682, 9.434, 24.455], [4.296, 1.319, 19.875], [7.058, 5.936, 22.993], [3.533, 1.072, 17.601], [8.174, 4.187, 22.713], [3.063, 9.683, 16.58], [3.244, 5.936, 24.519], [5.079, 6.42, 20.257], [7.061, 9.438, 22.992], [1.606, 8.001, 18.452], [9.756, 1.736, 19.95], [8.158, 7.754, 19.463], [1.599, 0.877, 18.29], [4.391, 7.681, 24.083], [1.806, 5.931, 22.995], [8.495, 9.437, 24.519], [6.801, 0.084, 17.161], [0.432, 5.938, 24.467], [7.058, 2.437, 22.998], [9.351, 4.12, 16.62], [7.593, 8.87, 17.961], [6.96, 9.296, 20.866], [8.45, 0.955, 16.727], [7.051, 6.289, 20.657], [2.795, 5.73, 18.257], [2.036, 6.014, 20.849], [5.35, 6.828, 18.41], [8.494, 2.436, 24.527], [5.682, 5.935, 24.46], [0.434, 2.433, 24.47], [2.922, 4.182, 22.71], [3.96, 9.999, 14.443], [10.348, 1.905, 16.144], [1.717, 9.575, 20.879], [6.82, 4.992, 16.18], [7.962, 7.573, 10.731], [1.359, 3.107, 14.711], [9.869, 6.72, 19.951], [4.668, 4.805, 17.026], [7.097, 7.486, 15.095], [8.483, 6.167, 17.966], [9.986, 4.739, 13.48], [1.049, 6.369, 15.2], [0.418, 0.078, 11.712], [0.492, 5.972, 17.346], [9.882, 2.555, 11.676], [4.096, 8.248, 20.127], [9.192, 4.203, 20.277], [5.918, 9.954, 15.519]]}, "structure_after_r2SCAN": {"cell_angstrom": [10.5, 10.5, 30.0], "elements": "Si Si O O O O O Si O O Si O O O Si O O O Si O O Si Si O O O O Si O O O O Si O Si O Si O Si O O O O O Si O Si Si Si O O Si Si O O O O O O Si O O O O O Si O Si Si O Si O O O O Hf O Hf Hf Hf O O O O O O Hf Hf Hf O O O Hf Hf Hf O O O O O Hf O O O O Hf Hf O O Hf O Hf O O O Hf Hf O O O Hf Hf O O Hf O Hf Hf O Hf O Hf O O O O O O O O O O O O La La O O La O O La Rb O Rb O O La O O La O", "tags": "000111010100000011001001000110110001111011011111100000000101101100010110222122122112112112122112112122221111222212121212121111222122111111112222111111111111111111", "positions_angstrom": [[7.484, 8.54, 6.437], [7.099, 0.85, 6.426], [1.597, 6.34, 6.095], [5.771, 0.89, 12.209], [4.635, 6.089, 11.412], [6.741, 8.931, 11.687], [4.735, 9.194, 9.104], [0.438, 9.358, 10.554], [6.748, 2.186, 5.559], [8.367, 0.473, 11.88], [2.865, 2.581, 6.562], [6.34, 3.605, 7.67], [8.898, 7.745, 6.484], [1.711, 3.65, 6.126], [1.023, 4.974, 6.737], [5.766, 0.5, 7.326], [2.528, 5.049, 12.544], [7.135, 5.864, 12.302], [5.43, 6.338, 6.201], [4.28, 2.982, 5.922], [5.588, 3.588, 12.046], [6.027, 9.98, 8.576], [9.657, 0.68, 8.256], [7.649, 3.51, 18.331], [5.428, 6.012, 7.816], [2.886, 7.628, 8.052], [1.308, 4.886, 8.339], [3.104, 5.5, 11.145], [1.882, 6.331, 10.393], [9.919, 5.189, 6.545], [6.725, 0.249, 9.807], [3.633, 1.408, 15.488], [6.574, 5.019, 8.453], [10.076, 2.051, 9.05], [5.82, 3.424, 6.129], [1.627, 2.757, 10.386], [4.784, 2.172, 11.965], [3.906, 4.093, 14.763], [3.129, 2.668, 14.544], [6.456, 7.503, 5.771], [4.143, 1.938, 10.484], [10.207, 4.664, 10.204], [7.07, 8.876, 7.985], [4.274, 6.644, 15.873], [5.937, 5.098, 11.564], [6.577, 4.96, 10.028], [8.3, 4.408, 17.084], [9.827, 0.998, 12.398], [6.915, 0.006, 11.434], [3.097, 2.569, 8.162], [2.08, 8.963, 5.966], [1.762, 10.338, 6.796], [2.645, 7.499, 6.447], [8.332, 1.097, 7.446], [2.472, 10.2, 8.24], [7.482, 9.965, 5.626], [10.321, 6.966, 8.495], [2.042, 8.969, 10.217], [4.007, 6.961, 5.758], [0.669, 5.824, 9.474], [3.622, 2.063, 13.062], [2.395, 1.121, 6.041], [9.867, 9.959, 9.356], [3.549, 4.406, 10.003], [0.201, 0.15, 7.126], [9.241, 6.435, 7.374], [7.943, 5.784, 8.066], [0.044, 2.999, 10.287], [3.154, 8.936, 8.974], [10.143, 8.039, 11.07], [3.079, 2.897, 9.727], [5.884, 4.93, 5.473], [6.109, 3.821, 22.28], [6.111, 7.322, 22.274], [8.636, 0.328, 22.475], [1.558, 7.361, 20.129], [8.633, 7.326, 22.472], [4.852, 0.322, 23.858], [5.497, 9.639, 20.01], [10.102, 3.824, 23.87], [3.382, 7.318, 22.465], [3.584, 2.697, 17.917], [5.878, 1.535, 17.306], [0.862, 0.334, 22.276], [3.389, 7.824, 13.451], [5.073, 4.068, 19.655], [4.854, 3.82, 23.863], [8.708, 0.177, 20.236], [3.98, 7.716, 17.553], [6.142, 2.074, 24.238], [9.983, 1.102, 13.951], [0.858, 3.822, 22.287], [10.102, 7.325, 23.858], [3.037, 6.116, 14.283], [2.841, 3.826, 19.392], [3.703, 2.068, 24.292], [9.933, 9.131, 19.864], [2.296, 2.116, 20.617], [0.894, 9.076, 24.221], [7.669, 2.12, 20.676], [2.27, 9.072, 22.753], [0.86, 7.32, 22.276], [3.386, 0.325, 22.467], [3.703, 9.07, 24.279], [0.932, 3.858, 18.828], [1.408, 0.489, 19.956], [6.176, 2.276, 19.206], [5.199, 9.441, 18.042], [8.952, 5.58, 24.291], [10.106, 0.326, 23.861], [6.113, 0.332, 22.278], [2.266, 2.072, 22.766], [7.102, 0.318, 19.099], [6.142, 9.073, 24.225], [4.645, 0.906, 19.669], [7.518, 5.574, 22.763], [3.893, 0.705, 17.418], [8.634, 3.825, 22.484], [3.46, 9.35, 16.374], [3.704, 5.575, 24.289], [5.51, 6.037, 20.053], [7.521, 9.076, 22.762], [2.063, 7.653, 18.24], [10.14, 1.443, 19.765], [8.602, 7.459, 19.314], [1.945, 0.533, 18.089], [4.851, 7.319, 23.853], [2.266, 5.569, 22.766], [8.955, 9.075, 24.29], [7.132, -0.277, 17.0], [0.893, 5.576, 24.237], [7.518, 2.076, 22.768], [9.692, 3.765, 16.53], [7.953, 8.497, 17.796], [7.404, 8.918, 20.636], [8.821, 0.596, 16.776], [7.497, 5.928, 20.438], [3.122, 5.309, 17.984], [2.536, 5.647, 20.618], [5.705, 6.413, 18.19], [8.954, 2.074, 24.297], [6.142, 5.573, 24.23], [0.894, 2.072, 24.24], [3.383, 3.821, 22.48], [4.309, 9.677, 14.248], [10.69, 1.573, 16.173], [2.184, 9.225, 20.656], [7.21, 4.65, 15.951], [8.046, 7.365, 10.797], [1.575, 2.882, 14.754], [10.359, 6.452, 19.685], [5.029, 4.421, 16.806], [7.448, 7.18, 15.076], [8.822, 5.789, 17.844], [10.054, 4.443, 13.654], [1.313, 6.177, 15.098], [0.456, 0.046, 11.661], [0.837, 5.645, 17.237], [9.888, 2.5, 11.661], [4.518, 7.856, 19.92], [9.516, 3.876, 20.026], [6.304, 9.653, 15.308]]}, "run_times": ["melt and quench of 2 cells with the learned potential PET-MAD, 64 runs (162 atoms): 1,971 to 5,144 s each on 4 vCPUs (AMD EPYC, Intel Xeon).", "r²SCAN relaxation, 126 runs (162 atoms): 99 to 1,410 s each on 16 vCPUs (AMD EPYC, Intel Xeon).", "HSE06 single point, 4 runs (162 atoms): 381 to 1,614 s each on 16 vCPUs (AMD EPYC, Intel Xeon)."]}